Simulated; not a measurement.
{"formula": "Cs2SrH4", "space_group": "I4/mmm", "property": "refractive index and optical absorption", "method": {"name": "r²SCAN+rVV10 by independent particles, moved to HSE06's gap, without excitons, local fields, phonons or spin–orbit coupling", "program": "dft", "known_error": "In our tests on 54 crystals with direct gaps over 1.2 eV, it missed the refractive index measured below the gap by 3% on average, while Abbe numbers were about a quarter too high, and absorption near the edge was often only half the measured."}, "notes": ["The onsets share the error of HSE06's gap. In our tests on 150 semiconductors to which it gave 1 to 4 eV, HSE06 missed the measured gap by 0.3 eV on average, and was up to about 1 eV too narrow in ionic ones.", "Coordinates of k are in the reciprocal axes of the conventional cell.", "The remaining notes are on the crystal's structure and ground state.", "The gap in r²SCAN+rVV10 is typically 20 to 30% too narrow, by our tests."], "structure": {"cell": {"a": 4.78, "c": 15.642}, "sites": [["Cs", "4e", 0, 0, 0.352], ["Sr", "2a", 0, 0, 0], ["H", "4c", 0, 0.5, 0], ["H", "4e", 0, 0, 0.1577]], "relaxed_in": "r²SCAN+rVV10", "starting_structure": "a calculated one, made by putting other elements into a structure from the Materials Project or the Crystallography Open Database and relaxing it with the learned potential PET-OMat"}, "values": {"refractive_index_at_long_wavelengths": 1.7, "electronic_permittivity": 2.9, "refractive_index_at_589_nm": 1.76, "refractive_index_at_589_nm_by_polarisation": {"across c": 1.75, "along c": 1.76}, "birefringence_at_long_wavelengths": 0.003, "birefringence_at_589_nm": 0.002, "abbe_number": 18, "onset_of_direct_absorption_at_1_per_μm_eV": 3.84, "onset_above_band_gap_eV": 0.0, "onset_of_direct_absorption_at_10_per_μm_eV": 4.51, "direct_absorption_at_589_nm_per_μm": 0, "efficiency_of_an_ideal_solar_cell_0.5_μm_thick_by_direct_absorption_percent": 0.2}, "ground_state": {"method": "r²SCAN+rVV10", "program": "dft", "energy_above_hull_meV_per_atom": 23, "magnetic_order": "none"}, "notes_on_the_results": {"notes": ["Every transition is moved up by 0.65 eV, which makes the least direct gap 3.84 eV, as in HSE06. That is also its band gap.", "The transition across r²SCAN+rVV10's least direct gap, at the zone-boundary point k = (0.5, 0, 0.5), is allowed: its Kane energy 2|p|²/m is 1.38 eV, as a mean over polarisations (1.7 across c and 0.79 along c).", "Up to 11 eV, the mean ε₂, smoothed by 0.1 eV, has peaks of 2.9 at 5.8 eV, 3.0 at 7.2 eV and 3.1 at 7.9 eV."]}, "run_times": {"this_property": ["HSE06 single point with band energies (7 atoms, 32 k-points, bands at 3 k-points): 9 s on 16 vCPUs (Intel Xeon).", "r²SCAN+rVV10 single point with independent-particle optics (7 atoms, 100 k-points, 50-point k-mesh for the optics, 54 bands, k·p interpolation between the k-points): 25 s on 4 vCPUs (Intel Xeon).", "r²SCAN+rVV10 single point with independent-particle optics (7 atoms, 100 k-points, 1 k-point for the optics, 20 empty bands): 13 s on 4 vCPUs (Intel Xeon).", "Together these used 4.9 vCPU-minutes."]}}